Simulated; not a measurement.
{"material": "amorphous SiO₂/largely crystalline HfO₂ with an oxide layer of 75% Sn and 25% Mo", "family": "dipole layers between amorphous silica and largely crystalline hafnia", "design": {"dopant": "Sn", "codopant": "Mo", "share": 25}, "added_cations_1e14_per_cm2": {"Mo": 1.81, "Sn": 5.44}, "method": "Learned potentials made this structure. NEP89 quenched the two films, and PET-MAD relaxed them, and then, with every mass set to 25 u, melted the middle of the stack at 5000 K, held it at 3200 K for 4.5 ps, cooled it to 1400 K in 9 ps and then to 100 K, and relaxed it. r²SCAN at 500 eV (PAW, Γ point, dipole correction) then relaxed it for up to 12 steps, towards 0.12 eV/Å. Atoms tagged 0 stayed where the potentials put them, and those tagged 2 moved as one body. The undoped stacks' and crystalline oxides' values were calculated beforehand in the DFT code, with the same PAW files. A threshold shift is the vacuum step of a blank, which is the same stack with a layer of HfO₂, less this stack's.", "check_against_measurements": "This method missed its check: for six elements, differences between mean shifts were 0.32 V off, where 0.25 was allowed and predicting no change gives 0.44. That supports a large change's direction, and not its size. The other quantities are unchecked. No measured shift was compared for Mo. No measured shift was compared for Sn.", "limits": "There is no silicon channel, gate metal or fixed charge, and the layer was put at the interface by hand. The potentials have no explicit long-range electrostatics. PET-MAD's energies favour large dipoles more than r²SCAN's do, so it probably exaggerates differences between layers. The slab's free faces can set its gap. The melt's height is fixed by an assumed volume for each oxide, which the added thickness mostly repeats.", "note": "This is one small glass. Its step scatters from glass to glass by 0.6 to 1.2 V, depending on the layer, so only the mean of many is a prediction. A state's shares are as the DFT code divides it among the atoms, and another division would give other shares.", "zero_of_the_shifts": "The blank only adds HfO₂ to HfO₂, which should shift nothing, yet its vacuum step lies 0.26 ± 0.05 V from that of the stack with no layer, for an unknown cause. So the zero of these shifts is unsure by about that much, and those from the blank were mostly more negative than the measured ones. This layer's mean shift is negative from the blank and positive from the stack with no layer, so the calculation doesn't show which way it moves a threshold.", "threshold_shift_of_all_cells_V": {"mean": -0.128, "standard_error": 0.074, "cells": 120, "mean_from_the_stack_with_no_layer": 0.146}, "r2SCAN": {"vacuum_step_hafnia_less_silica_eV": -3.074, "slab_gap_eV": 0.249, "highest_filled_state_shares": {"Si": 0.02, "O": 0.98, "Hf": 0.0, "Sn": 0.0, "Mo": 0.0}, "lowest_empty_state_shares": {"Si": 0.0, "O": 0.34, "Hf": 0.05, "Sn": 0.0, "Mo": 0.62}, "threshold_shift_V": 1.291, "largest_force_left_eV_per_angstrom": 0.107, "dopants": {"Mo": {"effective_coordination_number": 3.98, "oxygen_bond_angstrom": 1.805, "share_of_its_oxygens_on_Si": 0.0, "share_of_its_oxygens_on_Hf": 0.78}, "Sn": {"effective_coordination_number": 4.4, "oxygen_bond_angstrom": 2.026, "share_of_its_oxygens_on_Si": 0.43, "share_of_its_oxygens_on_Hf": 0.57}}, "Si_O_Si_bridges": 41, "oxygens_on_one_Si": 14, "O_O_bonds": 1}, "structure_from_the_learned_potentials": {"cell_angstrom": [10.5, 10.5, 30.0], "elements": "Si Si Si O O Si O Si O O O O O Si O Si O Si O O O Si O O Si O O O O O Si Si Si O Si Si O Si O O O O Si O Si O O O O O Si Si O O O Si Si O O O Si O O Si O O O O O O O O O O Hf O Hf Hf Hf O O Hf O O O O O O Hf Hf O Hf Hf O O Hf Hf O O Hf Hf Hf O O O Hf O Hf O Hf Hf O O O O O Hf O O Hf O O O O O O O O O O Hf O O O O O Hf O O Hf O O O Hf Sn O O Mo O O Sn O Sn O O Sn Sn O Sn O O O O O O O O Mo O O", "tags": "01111111100001010101110111110010001100111110011111000000000100001001011121112222112112211221212212122121211122121112112211112121121122212122222111111111111111111111111111", "positions_angstrom": [[6.223, 4.49, 6.626], [6.203, 4.178, 9.724], [8.568, 2.524, 10.568], [2.223, 0.827, 12.221], [8.894, 7.128, 12.814], [2.258, 5.82, 8.65], [2.423, 3.49, 11.604], [10.218, 8.082, 12.571], [3.563, 5.107, 7.987], [4.187, 0.811, 5.976], [7.568, 8.087, 6.078], [6.368, 3.982, 8.154], [7.666, 4.291, 5.878], [4.672, 6.742, 12.254], [9.73, 7.758, 7.559], [3.431, 10.484, 11.643], [4.166, 2.169, 8.17], [3.731, 8.88, 13.992], [9.373, 4.705, 7.813], [9.749, 3.56, 10.223], [9.744, 4.797, 14.415], [2.398, 0.314, 15.653], [4.89, 8.663, 6.431], [4.37, 9.935, 12.901], [7.412, 7.728, 12.568], [6.647, 5.688, 10.004], [7.385, 7.945, 10.957], [9.811, 9.64, 12.616], [3.679, 10.112, 8.269], [10.27, 10.38, 7.286], [7.522, 0.203, 9.359], [9.988, 9.17, 8.3], [6.169, 7.696, 6.886], [6.127, 0.39, 8.451], [6.315, 7.249, 9.981], [3.998, 3.762, 11.68], [9.416, 6.224, 5.529], [9.2, 7.764, 6.024], [1.044, 4.994, 9.223], [4.539, 2.631, 12.768], [3.541, 7.523, 13.093], [0.44, 7.783, 11.137], [1.643, 8.323, 10.194], [8.571, 9.499, 8.977], [10.389, 3.931, 8.825], [4.895, 7.388, 10.782], [8.476, 1.532, 9.284], [7.066, 0.112, 10.898], [2.595, 5.945, 7.054], [3.428, 10.287, 16.856], [9.216, 4.729, 6.183], [3.746, 9.859, 6.649], [6.428, 7.874, 8.51], [5.076, 3.48, 6.021], [2.205, 9.547, 6.109], [0.645, 10.102, 5.953], [0.906, 2.618, 6.284], [0.977, 9.071, 8.92], [0.717, 1.18, 5.481], [4.715, 3.811, 10.235], [3.995, 2.358, 6.55], [5.842, 6.102, 6.588], [2.51, 2.918, 6.158], [4.596, 0.791, 8.932], [4.327, 0.768, 10.52], [0.59, 2.769, 7.904], [10.373, 3.712, 5.607], [2.721, 9.216, 10.941], [10.183, 8.895, 5.258], [6.169, 6.729, 12.995], [8.968, 1.922, 12.01], [4.261, 5.22, 12.307], [9.796, 4.699, 22.92], [9.574, 3.315, 18.86], [9.044, 2.914, 14.2], [0.923, 6.14, 21.139], [1.047, 0.564, 23.213], [6.296, 8.473, 24.31], [2.792, 3.226, 24.312], [6.296, 9.947, 22.921], [2.876, 1.006, 18.96], [1.565, 9.856, 18.51], [6.296, 1.974, 22.727], [2.954, 1.728, 15.062], [3.217, 8.401, 18.945], [4.544, 1.93, 24.685], [1.046, 1.935, 24.685], [4.516, 3.379, 20.376], [6.097, 2.125, 20.696], [9.796, 3.228, 24.312], [2.797, 9.949, 22.926], [9.853, 7.211, 20.576], [6.293, 3.225, 24.312], [7.199, 3.977, 14.118], [1.046, 7.183, 24.686], [9.799, 8.477, 24.314], [3.21, 7.738, 16.892], [2.796, 1.977, 22.727], [6.362, 5.69, 19.205], [4.546, 0.563, 23.212], [4.544, 5.811, 23.205], [3.115, 4.4, 16.17], [6.299, 7.223, 22.723], [2.152, 6.233, 15.913], [8.042, 1.93, 24.683], [4.585, 1.326, 17.617], [2.691, 5.591, 19.344], [2.79, 2.052, 20.644], [8.047, 7.18, 24.679], [1.045, 5.816, 23.209], [6.431, 7.134, 20.619], [1.042, 4.377, 24.739], [4.56, 6.437, 21.012], [0.315, 2.132, 14.015], [1.458, 3.541, 16.911], [4.544, 4.371, 24.733], [10.179, 1.99, 20.509], [1.182, 3.198, 20.492], [9.802, 1.979, 22.728], [2.797, 8.475, 24.312], [9.047, 2.432, 16.1], [5.964, 8.802, 19.467], [1.065, 0.548, 16.566], [1.151, 0.729, 21.143], [8.044, 4.372, 24.735], [8.086, 6.058, 21.131], [9.798, 9.949, 22.925], [9.255, 6.125, 18.892], [7.571, 4.351, 17.386], [6.295, 4.696, 22.92], [2.6, 7.164, 20.446], [6.126, 0.985, 18.96], [4.547, 7.178, 24.679], [2.795, 7.226, 22.725], [9.807, 7.229, 22.726], [4.235, 5.944, 17.238], [8.045, 5.811, 23.208], [1.405, 8.513, 17.127], [2.793, 4.699, 22.924], [8.046, 0.561, 23.212], [4.548, 9.62, 24.737], [8.045, 9.621, 24.738], [1.048, 9.625, 24.742], [0.083, 2.225, 17.215], [6.53, 5.59, 15.231], [10.487, 0.864, 18.859], [0.8, 8.482, 19.956], [7.372, 9.948, 19.493], [2.371, 9.636, 14.543], [4.548, 0.887, 21.175], [0.893, 5.767, 14.429], [2.241, 4.289, 14.258], [4.493, 4.912, 18.989], [0.75, 7.554, 13.707], [4.89, 4.221, 15.181], [8.079, 0.135, 12.595], [2.075, 2.447, 13.292], [5.563, 1.504, 15.999], [5.773, 2.548, 14.344], [4.161, 3.298, 17.739], [2.476, 7.069, 9.594], [8.204, 8.596, 20.53], [7.161, 9.073, 13.39], [7.947, 0.799, 20.843], [7.148, 3.275, 10.666], [4.4, 8.305, 15.354], [7.465, 3.525, 20.243], [8.227, 4.612, 18.925], [8.205, 9.857, 18.054], [7.435, 1.419, 13.96]]}, "structure_after_r2SCAN": {"cell_angstrom": [10.5, 10.5, 30.0], "elements": "Si Si Si O O Si O Si O O O O O Si O Si O Si O O O Si O O Si O O O O O Si Si Si O Si Si O Si O O O O Si O Si O O O O O Si Si O O O Si Si O O O Si O O Si O O O O O O O O O O Hf O Hf Hf Hf O O Hf O O O O O O Hf Hf O Hf Hf O O Hf Hf O O Hf Hf Hf O O O Hf O Hf O Hf Hf O O O O O Hf O O Hf O O O O O O O O O O Hf O O O O O Hf O O Hf O O O Hf Sn O O Mo O O Sn O Sn O O Sn Sn O Sn O O O O O O O O Mo O O", "tags": "01111111100001010101110111110010001100111110011111000000000100001001011121112222112112211221212212122121211122121112112211112121121122212122222111111111111111111111111111", "positions_angstrom": [[6.223, 4.49, 6.626], [6.159, 4.212, 9.713], [8.536, 2.571, 10.566], [2.213, 0.994, 12.244], [8.875, 7.285, 12.944], [2.262, 5.884, 8.78], [2.389, 3.669, 11.654], [10.185, 8.259, 12.688], [3.617, 5.228, 8.168], [4.187, 0.811, 5.976], [7.568, 8.087, 6.078], [6.368, 3.982, 8.154], [7.666, 4.291, 5.878], [4.663, 6.891, 12.279], [9.73, 7.758, 7.559], [3.392, 10.611, 11.658], [4.166, 2.169, 8.17], [3.722, 9.052, 14.043], [9.373, 4.705, 7.813], [9.733, 3.582, 10.226], [9.695, 4.962, 14.549], [2.431, 0.535, 15.731], [4.89, 8.663, 6.431], [4.325, 10.104, 12.944], [7.4, 7.837, 12.58], [6.571, 5.72, 10.036], [7.437, 7.934, 10.966], [9.759, 9.805, 12.812], [3.679, 10.112, 8.269], [10.27, 10.38, 7.286], [7.524, 0.209, 9.36], [9.988, 9.17, 8.3], [6.169, 7.696, 6.886], [6.127, 0.39, 8.451], [6.321, 7.293, 9.992], [3.973, 3.909, 11.694], [9.416, 6.224, 5.529], [9.2, 7.764, 6.024], [1.041, 4.994, 9.228], [4.502, 2.796, 12.817], [3.564, 7.677, 13.164], [0.356, 7.993, 11.233], [1.594, 8.408, 10.267], [8.571, 9.499, 8.977], [10.389, 3.931, 8.825], [4.924, 7.55, 10.824], [8.469, 1.545, 9.312], [7.065, 0.121, 10.905], [2.681, 6.136, 7.222], [3.458, 10.549, 16.958], [9.216, 4.729, 6.183], [3.746, 9.859, 6.649], [6.428, 7.874, 8.51], [5.076, 3.48, 6.021], [2.205, 9.547, 6.109], [0.645, 10.102, 5.953], [0.906, 2.618, 6.284], [0.977, 9.071, 8.92], [0.717, 1.18, 5.481], [4.671, 3.868, 10.25], [3.995, 2.358, 6.55], [5.842, 6.102, 6.588], [2.51, 2.918, 6.158], [4.596, 0.791, 8.932], [4.32, 0.824, 10.523], [0.59, 2.769, 7.904], [10.373, 3.712, 5.607], [2.66, 9.333, 11.001], [10.183, 8.895, 5.258], [6.162, 6.827, 13.038], [8.903, 2.019, 12.046], [4.242, 5.373, 12.298], [9.901, 5.122, 23.088], [9.634, 3.602, 18.955], [9.033, 3.052, 14.264], [1.039, 6.506, 21.298], [1.152, 0.987, 23.381], [6.401, 8.896, 24.478], [2.897, 3.649, 24.48], [6.401, 10.369, 23.089], [2.987, 1.27, 19.116], [1.661, 10.127, 18.595], [6.4, 2.397, 22.895], [2.966, 1.93, 15.091], [3.296, 8.651, 18.998], [4.649, 2.352, 24.853], [1.151, 2.357, 24.853], [4.626, 3.695, 20.444], [6.2, 2.472, 20.838], [9.9, 3.651, 24.48], [2.902, 10.372, 23.095], [9.967, 7.557, 20.725], [6.398, 3.648, 24.48], [7.198, 4.123, 14.124], [1.151, 7.605, 24.854], [9.904, 8.9, 24.482], [3.188, 7.947, 16.942], [2.901, 2.4, 22.895], [6.399, 6.036, 19.352], [4.65, 0.986, 23.38], [4.648, 6.234, 23.374], [3.126, 4.598, 16.202], [6.404, 7.646, 22.891], [2.115, 6.422, 15.999], [8.146, 2.353, 24.852], [4.659, 1.563, 17.737], [2.86, 5.881, 19.544], [2.884, 2.367, 20.77], [8.152, 7.603, 24.847], [1.15, 6.239, 23.378], [6.502, 7.488, 20.762], [1.147, 4.8, 24.907], [4.662, 6.867, 21.234], [0.31, 2.328, 14.032], [1.505, 3.725, 17.009], [4.649, 4.794, 24.901], [10.284, 2.316, 20.63], [1.281, 3.521, 20.568], [9.907, 2.402, 22.897], [2.901, 8.898, 24.48], [9.054, 2.617, 16.183], [6.047, 9.18, 19.67], [1.109, 0.792, 16.66], [1.254, 1.098, 21.315], [8.149, 4.795, 24.903], [8.174, 6.467, 21.304], [9.903, 10.372, 23.094], [9.352, 6.436, 19.06], [7.652, 4.686, 17.523], [6.4, 5.119, 23.088], [2.73, 7.484, 20.575], [6.217, 1.327, 19.107], [4.652, 7.601, 24.847], [2.899, 7.649, 22.893], [9.911, 7.651, 22.894], [4.224, 6.153, 17.282], [8.149, 6.234, 23.376], [1.418, 8.757, 17.254], [2.898, 5.122, 23.092], [8.15, 0.984, 23.38], [4.653, 10.042, 24.905], [8.149, 10.044, 24.906], [1.153, 10.048, 24.91], [0.097, 2.446, 17.303], [6.558, 5.781, 15.178], [10.592, 1.16, 19.006], [0.904, 8.818, 20.09], [7.482, 10.293, 19.658], [2.384, 9.819, 14.659], [4.65, 1.257, 21.349], [0.844, 5.928, 14.515], [2.216, 4.482, 14.32], [4.594, 5.162, 18.997], [0.747, 7.714, 13.798], [4.899, 4.414, 15.204], [8.015, 0.261, 12.63], [2.082, 2.612, 13.32], [5.56, 1.747, 16.082], [5.76, 2.719, 14.374], [4.227, 3.534, 17.801], [2.398, 7.071, 9.832], [8.35, 8.997, 20.682], [7.062, 9.191, 13.358], [8.043, 1.176, 20.99], [7.109, 3.306, 10.652], [4.395, 8.503, 15.418], [7.563, 3.9, 20.408], [8.325, 4.927, 19.051], [8.276, 10.198, 18.194], [7.394, 1.543, 14.033]]}, "run_times": ["melt and quench of 2 cells with the learned potential PET-MAD, 64 runs (170 atoms): 3,435 to 5,877 s each on 4 vCPUs (AMD EPYC, Intel Xeon).", "r²SCAN relaxation, 128 runs (170 atoms): 149 to 1,060 s each on 16 vCPUs (AMD EPYC, Intel Xeon).", "HSE06 single point, 3 runs (170 atoms): 478 to 799 s each on 16 vCPUs (AMD EPYC, Intel Xeon)."]}